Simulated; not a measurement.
{"title": "A matched pair for the selective deposition of HfO₂: Hf(NMe₂)₄, with SiMe₃(NMe₂) as the inhibitor, on Ru(10-10) and on HfO₂", "precursor": "Hf(NMe₂)₄ [tetrakis(dimethylamido)hafnium]", "inhibitor": "SiMe₃(NMe₂) [(dimethylamino)trimethylsilane]", "co-reactant": "H₂O [water]", "series": ["Selective deposition: Hf(NMe₂)₄ [tetrakis(dimethylamido)hafnium], after SiMe₃(NMe₂) [(dimethylamino)trimethylsilane], on two surfaces. The first is each member in turn, and the second is amorphous HfO₂ with 6.7 OH per nm²"], "method": "Plane-wave PAW DFT, on periodic slabs. Learned potentials quenched any glass and proposed the poses and paths, and r²SCAN+rVV10 refined the lowest, so it gives the structures, bond lengths and charges. The other functionals' energies are single points on those structures, with hybrids only where the slab has a gap. A lower pose or path may exist, and only a few sorts of first reaction were searched. On a layer those were up to three sorts at what is left of the surface, and one attack on the inhibitor.", "known_errors": "Such calculations failed our test of whether they predict a measured selectivity. A kinetic rule, which we fixed beforehand, turned their energies into a call of growth on one surface, on the other, or with no selectivity. It was right for 22 of 50 published cases (44%), where always saying “no selectivity” is right for 25. Of the 25 selective cases it got 6 and had 3 backwards, and it called 9 of the other 25 selective. Where all the functionals agreed it was right for 19 of 38. On 24 further cases it got 11, as does that same guess. This tests the slabs, the energies and that rule together, and says nothing of any one energy's accuracy. The simpler comparisons of rates that are given here weren't tested themselves, and neither they nor the methods' agreement should be read as a forecast of whether or where a film grows. Each surface is one small, ideal patch, which is taken to stay as it is. A rate is that of the most reactive site that was found, however scarce, so a face with few such sites can seem as reactive as one with many. Steps, grain boundaries, dirt, later reactions, the precursor's decomposition in the gas and the growth of nuclei are left out, so a ratio of first steps' rates isn't a film's selectivity. This method's transition states missed our check against measurements: r²SCAN+rVV10 put 18 of 19, mostly of small molecules on silicon and metals, lower against the gas than experiments do, and was off by 0.38 eV on average (76% of their mean size, or 3.7 decades in a rate at 250 °C), and rev-vdW-DF2 by 0.30 eV (59%). A second check judged r²SCAN+rVV10's mean errors by pass marks that we fixed beforehand. Its measurements are mostly of small molecules, and its desorptions mostly of weakly bound ones, near 200 K. The 55 free-energy barriers to desorption from metals were 22% off, mostly too high, which passes, but is no better than guessing one value for all (rev-vdW-DF2 was 30% off, mostly too low, and misses). Without Au and Ag r²SCAN+rVV10's error is 32%, which would miss. The 31 on bare oxides and graphite were 18% off, which passes (rev-vdW-DF2 was 29% off, and misses). The 20 prefactors of desorption were 1.5 decades off, mostly too high, which only just passes, but is no better than guessing one value for all. The 16 free-energy barriers to a first reaction on metals were 26% off, mostly too low, which misses (rev-vdW-DF2 was 26% off, mostly too low, and misses). The 14 free-energy barriers to a layer's decomposition on metals were 51% off, mostly too high, which misses, and is no better than guessing one value for all (rev-vdW-DF2 was 50% off, and misses). The worst was four times too high, in a perfect layer that left its fragments no free site, and 3 more layers gave no value. The 10 chances that a precursor reacts at a collision were 4.2 decades off, too high in 8, which misses, and is no better than guessing one value for all (rev-vdW-DF2 was 4.0 decades off, too high in 8, and misses). About half of those references are our estimates from the dose that saturates a face, whereas the calculation is for its best site. The 12 chances that H₂ or CH₄ reacts at a collision with a metal were 1.6 decades off, too high in 12, which passes (rev-vdW-DF2 was 1.0 decades off, too high in 10, and passes). The 43 full layers' densities were 27% off, which misses. On metals the outcome was right for 42 of 43 molecules that react on heating, and 18 of 27 that leave whole, which misses. Another 5 of its slowest cases hadn't ended. No rate was checked for a precursor of Mo, Ru or Hf, on a native oxide, or for any precursor on a layer.", "definitions": "Energies are electronic ones, in eV, with no zero-point term. A binding energy, a top and a reaction energy count from the surface and the molecule apart, and are negative where they lie lower. A reaction's top is its highest saddle, or what stands in for one, and its products may lie higher still. Its barrier is that top above the whole molecule's bound state, as it's given. No barrier was searched between that state and the gas or a path's start, so the desorption barrier is taken as the binding's size. A reaction's values are those of the site where its path was followed, and its product may lie lower at another. A table of the fastest reaction's rates takes each method's own fastest at each temperature. But on a layer each reaction's way in from the gas was followed too, and gives the top where it's the harder step. A layer's loss counts from the intact layer, with any co-reactant apart. It's that of one of the better-held molecules, so a weaker one may go sooner, and the last ones later. A method that has no value for it is given r²SCAN+rVV10's in the fates. Those and the uptakes are a freshly dosed layer's, before any co-reactant. A star marks what is bound to the surface, and ·H a molecule or ligand that has taken up a hydrogen.", "rates": {"about": "Rates are by transition-state theory, from each named method's energies on r²SCAN+rVV10's structures, with a value for each temperature. The spread is the range of the methods' logarithms. rev-vdW-DF2 and optB88-vdW are close kin, so their agreement shows little. Gases are ideal, with their translation, rigid rotation, symmetry number and spin. Calculated vibrations are r²SCAN+rVV10's harmonic ones, of the whole molecule and of the surface's light atoms that it engages. A small imaginary one counts as real, and any under 50 cm⁻¹ is raised to that. Estimated vibrations come from a rule of ours, which turns a gas's rigid motions into soft vibrations and is fitted to calculated ones, so their prefactors are only typical ones. On 919 calculated states, most of them outside that fit, it misses the free energy's thermal part by 12% on average (about 13-fold in a rate at 280 °C), and by far more with bulky ligands, so it's shifted to match a like calculated state where there is one. For a bulky precursor that is bonded or reacting on an insulator's layer, that shift instead comes from fits of ours to how tightly its structure is held, made on about 4,000 calculated states. With each face left out in turn, they miss those states' thermal part by 5% on average (about threefold in a rate at 250 °C). They're less sure in the most crowded states, and at a top that is no saddle. On a conductor's layer the same fits are used, and are less sure, since they were made on insulators. They're corrected there by half of their mean miss on the clean face, for that precursor or else for others. Every site is taken to cover 0.2 nm², to match the calculated one, to ignore its neighbours and to trap each molecule that strikes it while it's empty. Desorption follows from that by detailed balance. “At once” marks a constant over kT/h, about 10¹³ s⁻¹, where this theory fails and no spread is given. A reaction's rate is how fast an unreacted site is converted for good, if that were its only reaction. A product can fall back until its by-product leaves, or until a further step uses it up, which is assumed to take a second. Only the time that a site spends unreacted is counted, so a rate can exceed that step's. A layer's group that leaves as a molecule counts as lost only once it's in the gas. An H atom that splits off an arriving molecule on a metal is assumed not to return. The rate includes the wait for a molecule, so it can't exceed the collisions, and methods that all reach that limit may still differ on the barrier. Tunnelling, other conformers and a weakly bound molecule's free gliding are left out, so the spread isn't the whole error. These are single steps on an ideal face, and not rates of growth.", "celsius": [150, 250, 350], "pressures_Pa": {"precursor": 10, "inhibitor": 100, "co-reactant": 100}}, "surfaces": {"Ru(10-10)": {"is": "bare Ru(10-10)", "note": "In r²SCAN+rVV10 this slab is slightly lower with weak magnetic moments, which are probably an artefact of the functional.", "work_function_eV": {"r²SCAN+rVV10": 4.86}}, "HfO₂": {"is": "amorphous HfO₂ with 6.7 OH per nm²", "note": "This is one patch of 1.2 nm² of one glass, whose sites differ from each other and from other patches'.", "slab's_band_edges_from_the_vacuum_eV": {"r²SCAN+rVV10": {"highest_filled": -5.69, "lowest_empty": -1.4}, "HSE06-D3(BJ)": {"highest_filled": -6.39, "lowest_empty": -1.07}}}}, "precursor_on_the_clean_surfaces": {"Ru(10-10)": {"cell": "0.92 nm², 64 atoms before the gas, 3×3 k-points and 510 eV", "doubts": ["Some of these results are doubtful; see the notes after them."], "whole_molecule": {"held_by": "4 bonds between its Hf and the face's Ru and 3 bonds between its N and the face's Ru", "shortest_distances_Å": {"its Hf to the face's Ru": 2.78, "its N to the face's Ru": 2.14}, "its_most_stretched_bond": "Hf–N, by 11%", "bader_charge_of_the_bound_molecule_e": 0.06, "binding_energy_eV": {"r²SCAN+rVV10": -4.63, "rev-vdW-DF2": -4.11, "optB88-vdW": -4.13, "spread": "0.52 eV (11%)"}, "vibrations": "calculated", "desorption": {"log10_rate_constant_per_second": {"r²SCAN+rVV10": [-30.9, -20.5, -13.4], "rev-vdW-DF2": [-24.7, -15.4, -9.2], "optB88-vdW": [-25.0, -15.7, -9.4], "spread": [6.2, 5.1, 4.2]}}}, "fastest_reaction_by_r²SCAN+rVV10_at_250_C": {"equation": "Hf(NMe₂)₄ → C₈H₂₃HfN₄* + H*, by C–H scission", "doubts": ["Some of these results are doubtful; see the notes after them."], "sort": "scission of one of its C–H bonds", "lengths_at_its_top_Å": {"C–H, parting": 1.5}, "bader_charge_of_the_gas's_atoms_at_its_end_e": -0.36, "reaction_energy_eV": {"r²SCAN+rVV10": -5.08, "rev-vdW-DF2": -4.55, "optB88-vdW": -4.52, "spread": "0.56 eV (11%)"}, "vibrations": "calculated", "notes_on_the_results": {"doubts": ["On its path the molecule comes near its periodic image, so the values include that contact."]}}, "other_reactions": [{"equation": "Hf(NMe₂)₄ → Hf(NMe₂)₃* + NMe₂*", "doubts": ["Some of these results are doubtful; see the notes after them."], "r²SCAN+rVV10": {"reaction_energy_eV": -4.58}, "notes_on_the_results": {"doubts": ["At 250 °C its product mostly falls back.", "On its path the molecule comes near its periodic image, so the values include that contact.", "Its reaction energy is that of a lower form of the product, to which no way was calculated."]}}], "notes_on_the_results": {"doubts": ["The bound molecule comes within 2.4 Å of its periodic image, so its energy includes that contact.", "The program warned of the electronic state or energy of the bound molecule (unconfirmed state)."]}}, "HfO₂": {"cell": "1.19 nm², 105 atoms before the gas, 1×1 k-points and 540 eV", "doubts": ["Some of these results are doubtful; see the notes after them."], "whole_molecule": {"held_by": "1 bond between its Hf and the face's O, 1 bond between its N and the face's Hf and 1 hydrogen bond between its N and the face's H", "shortest_distances_Å": {"its Hf to the face's O": 2.13, "its N to the face's Hf": 2.33, "its N to the face's H": 1.88}, "its_most_stretched_bond": "Hf–N, by 11%", "bader_charge_of_the_bound_molecule_e": 0.07, "binding_energy_eV": {"r²SCAN+rVV10": -2.19, "rev-vdW-DF2": -1.83, "optB88-vdW": -2.14, "HSE06-D3(BJ)": -2.18, "ωB97M-V": -2.24, "spread": "0.41 eV (19%)"}, "vibrations": "calculated", "desorption": {"log10_rate_constant_per_second": {"r²SCAN+rVV10": [-2.5, 2.2, 5.5], "rev-vdW-DF2": [1.7, 5.7, 8.3], "optB88-vdW": [-1.9, 2.7, 5.9], "HSE06-D3(BJ)": [-2.4, 2.3, 5.5], "ωB97M-V": [-3.2, 1.7, 5.0], "spread": [4.9, 4.0, 3.3]}}}, "fastest_reaction_by_r²SCAN+rVV10_at_250_C": {"equation": "O–H* + Hf(NMe₂)₄ → O–Hf(NMe₂)₃* + HNMe₂", "doubts": ["Some of these results are doubtful; see the notes after them."], "sort": "exchange of its NMe₂ with the face's O–H", "lengths_at_its_top_Å": {"O–H, parting": 1.1, "H–N, forming": 1.5, "Hf–O, forming": 2.56}, "desorption_barrier_of_the_by_product_eV": {"r²SCAN+rVV10": 1.08, "rev-vdW-DF2": 0.94, "optB88-vdW": 1.08, "HSE06-D3(BJ)": 0.92, "ωB97M-V": 1.17, "spread": "0.25 eV (23%)"}, "vibrations": "calculated and estimated", "notes_on_the_results": {"doubts": ["Another proposed path, which might be lower, came to nothing in DFT."]}}, "other_reactions": [{"equation": "Hf(NMe₂)₄ → HfC₈H₂₄N₄(H)*, with what it took from the face in brackets", "no_result": "DFT followed it, but its top, its product or its rate was unsound, so its values are left out. As calculated it wasn't clearly faster than those that are given, though it might be."}, {"equation": "Hf(NMe₂)₄ → Hf(NMe₂)₃* + NMe₂*", "no_result": "DFT followed it, but its top, its product or its rate was unsound, so its values are left out. As calculated it wasn't clearly faster than those that are given, though it might be."}], "notes_on_the_results": {"doubts": ["The face has rearranged under the bound molecule, in that 1 of its Hf–O bonds parted. The binding includes that, and no barrier to it was searched for."]}}}, "inhibitor_on_the_clean_surfaces": {"Ru(10-10)": {"cell": "0.92 nm², 64 atoms before the gas, 3×3 k-points and 510 eV", "whole_molecule": {"held_by": "1 bond between its N and the face's Ru", "shortest_distances_Å": {"its N to the face's Ru": 2.3}, "its_most_stretched_bond": "Si–N, by 5%", "bader_charge_of_the_bound_molecule_e": 0.03, "binding_energy_eV": {"r²SCAN+rVV10": -1.87, "rev-vdW-DF2": -1.58, "optB88-vdW": -1.63, "spread": "0.29 eV (16%)"}, "vibrations": "calculated", "desorption": {"log10_prefactor_per_second_at_250_C": 19.0, "log10_rate_constant_per_second": {"r²SCAN+rVV10": [-2.7, 1.5, 4.3], "rev-vdW-DF2": [0.7, 4.2, 6.6], "optB88-vdW": [0.2, 3.8, 6.2], "spread": [3.4, 2.7, 2.3]}}}, "fastest_reaction_by_r²SCAN+rVV10_at_250_C": {"equation": "SiMe₃(NMe₂) → C₅H₁₄NSi* + H*, by C–H scission", "doubts": ["Some of these results are doubtful; see the notes after them."], "sort": "scission of one of its C–H bonds", "lengths_at_its_top_Å": {"C–H, parting": 1.49}, "bader_charge_of_the_gas's_atoms_at_its_end_e": -0.53, "reaction_energy_eV": {"r²SCAN+rVV10": -2.36, "rev-vdW-DF2": -2.08, "optB88-vdW": -2.09, "spread": "0.28 eV (12%)"}, "vibrations": "calculated", "log10_prefactor_per_second_at_250_C": 12.7, "notes_on_the_results": {"doubts": ["Its reaction energy is that of a lower form of the product, to which no way was calculated."]}}, "other_reactions": [{"equation": "SiMe₃(NMe₂) → SiMe₃* + NMe₂*", "r²SCAN+rVV10": {"reaction_energy_eV": -2.11}}]}, "HfO₂": {"cell": "1.19 nm², 105 atoms before the gas, 1×1 k-points and 540 eV", "whole_molecule": {"held_by": "1 bond between its N and the face's Hf", "shortest_distances_Å": {"its N to the face's Hf": 2.73}, "its_most_stretched_bond": "Si–N, by 4%", "bader_charge_of_the_bound_molecule_e": 0.02, "binding_energy_eV": {"r²SCAN+rVV10": -1.17, "rev-vdW-DF2": -0.89, "optB88-vdW": -1.18, "HSE06-D3(BJ)": -1.27, "ωB97M-V": -1.31, "spread": "0.42 eV (36%)"}, "vibrations": "calculated", "desorption": {"log10_prefactor_per_second_at_250_C": 19.3, "log10_rate_constant_per_second": {"r²SCAN+rVV10": [6.9, 9.3, 10.9], "rev-vdW-DF2": [10.4, 12.1, "at once"], "optB88-vdW": [6.9, 9.3, 10.9], "HSE06-D3(BJ)": [5.8, 8.4, 10.1], "ωB97M-V": [5.3, 8.0, 9.8], "spread": [5.1, 4.1, null]}}}, "fastest_reaction_by_r²SCAN+rVV10_at_250_C": {"equation": "O–H* + SiMe₃(NMe₂) → O–SiMe₃* + HNMe₂", "sort": "exchange of its NMe₂ with the face's O–H", "lengths_at_its_top_Å": {"O–H, parting": 1.67, "H–N, forming": 1.04, "Si–O, forming": 1.85}, "reaction_energy_with_the_by_product_in_the_gas_eV": {"r²SCAN+rVV10": -0.96, "rev-vdW-DF2": -0.85, "optB88-vdW": -0.94, "HSE06-D3(BJ)": -1.02, "ωB97M-V": -0.95, "spread": "0.17 eV (18%)"}, "desorption_barrier_of_the_by_product_eV": {"r²SCAN+rVV10": 0.95, "rev-vdW-DF2": 0.84, "optB88-vdW": 1.01, "HSE06-D3(BJ)": 0.97, "ωB97M-V": 0.93, "spread": "0.17 eV (18%)"}, "vibrations": "calculated", "log10_prefactor_per_second_at_250_C": 11.8}, "other_reactions": [{"equation": "SiMe₃(NMe₂) → SiMe₃* + NMe₂*, with further changes of bonds", "doubts": ["Some of these results are doubtful; see the notes after them."], "r²SCAN+rVV10": {"reaction_energy_eV": -1.41}, "notes_on_the_results": {"doubts": ["Bonds other than its own changed too, and the energies include that.", "Its reaction energy is that of a lower form of the product, to which no way was calculated."]}}]}}, "inhibitor_layers": {"Ru(10-10)": {"form": "a layer of SiC₅H₁₄N from SiMe₃(NMe₂), held by C–Ru and N–Ru bonds (SiMe₃(NMe₂) → SiC₅H₁₄N* + ½ H₂)", "doubts": ["Some of these results are doubtful; see the notes after them."], "molecules_in_the_cell": 2, "molecules_per_nm2": 2.2, "height_Å": 5.8, "bonds_to_the_face": {"C–Ru": {"for_each_molecule": 1.0, "mean_Å": 2.13}, "N–Ru": {"for_each_molecule": 0.5, "mean_Å": 2.24}}, "share_of_the_face_hidden_from_above": 0.79, "widest_opening_from_above_Å": 3.9, "widest_opening_with_one_missing_Å": 4.4, "energy_of_adding_the_first_eV": {"r²SCAN+rVV10": -1.75, "rev-vdW-DF2": -1.53, "optB88-vdW": -1.42, "spread": "0.33 eV (19%)"}, "loss_by_heat": {"equation": "C₅H₁₄NSi* → CH₂* + C₄H₁₂NSi*", "doubts": ["Only the scission of one of each molecule's Si–C bonds was searched. Its other bonds may part far sooner.", "Some of these results are doubtful; see the notes after them."], "reaction_energy_eV": {"r²SCAN+rVV10": -0.29, "rev-vdW-DF2": -0.29, "optB88-vdW": -0.24, "spread": "0.05 eV (17%)"}, "vibrations": "calculated and estimated", "log10_rate_of_crossing_its_top_per_molecule_per_second": {"r²SCAN+rVV10": [9.3, 9.9, 10.3], "rev-vdW-DF2": [9.8, 10.3, 10.6], "optB88-vdW": [9.2, 9.8, 10.3], "spread": [0.6, 0.5, 0.3]}, "notes_on_the_results": {"doubts": ["By r²SCAN+rVV10 at 250 °C its product mostly falls back, so its rate of crossing is an upper limit on its decomposing by this path.", "In C₅H₁₄NSi* → CH₂* + C₄H₁₂NSi* nothing was followed to the gas. Its products lie where the path ended, which may be far above their lowest places. So the molecule may decompose nearly as fast as it crosses that top."]}}, "notes_on_the_results": {"doubts": ["The program warned of the cell with 3 molecules (density in vacuum, unconfirmed state)."]}}, "HfO₂": {"height_Å": 3.5, "bonds_to_the_face": {"Si–O": {"for_each_molecule": 1.0, "mean_Å": 1.66}}, "share_of_the_face_hidden_from_above": 0.76, "widest_opening_from_above_Å": 3.5, "widest_opening_with_one_missing_Å": 5.1, "face's_protons_left_in_the_cell": {"O–H": 5}, "energy_of_adding_the_first_eV": {"r²SCAN+rVV10": -1.02, "rev-vdW-DF2": -0.89, "optB88-vdW": -1.01, "HSE06-D3(BJ)": -1.08, "ωB97M-V": -1.03, "spread": "0.19 eV (19%)"}, "loss_by_heat": {"equation": "C₃H₉OSi* + H* → C₃H₁₀OSi", "note": "In r²SCAN+rVV10 its top is crossed far faster than this, and the rate is set by the escape of what leaves.", "reaction_energy_with_the_by_product_adsorbed_eV": {"r²SCAN+rVV10": 0.79, "rev-vdW-DF2": 0.72, "optB88-vdW": 0.72, "HSE06-D3(BJ)": 0.78, "ωB97M-V": 0.82, "spread": "0.10 eV (13%)"}, "reaction_energy_with_the_by_product_in_the_gas_eV": {"r²SCAN+rVV10": 2.28, "rev-vdW-DF2": 2.02, "optB88-vdW": 2.25, "HSE06-D3(BJ)": 2.31, "ωB97M-V": 2.36, "spread": "0.34 eV (15%)"}, "vibrations": "calculated", "log10_rate_per_molecule_per_second": {"r²SCAN+rVV10": [-7.8, -2.8, 0.5], "rev-vdW-DF2": [-4.7, -0.3, 2.6], "optB88-vdW": [-7.4, 0.8], "HSE06-D3(BJ)": [-8.2, -3.1, 0.3], "ωB97M-V": [-8.7, -3.6, -0.1]}}, "loss_by_H₂O": {"equation": "C₃H₉OSi* + H₂O → C₃H₁₀OSi + OH*", "reaction_energy_with_the_by_product_in_the_gas_eV": {"r²SCAN+rVV10": 0.47, "rev-vdW-DF2": 0.45, "optB88-vdW": 0.6, "HSE06-D3(BJ)": 0.62, "ωB97M-V": 0.55, "spread": "0.17 eV (36%)"}, "vibrations": "calculated", "log10_rate_per_molecule_per_second": {"r²SCAN+rVV10": [0.6, 1.0, 1.1], "rev-vdW-DF2": [0.1, 0.3, 0.5], "optB88-vdW": [0.1, 0.5, 0.7], "HSE06-D3(BJ)": [-0.7, -0.3, 0.0], "ωB97M-V": [-0.4, 0.3, 0.5], "spread": [1.3, 1.3, 1.1]}}}}, "precursor_on_a_full_layer": {"Ru(10-10)": {"note": "These take the layer as given, though r²SCAN+rVV10 doesn't show it to stay at 150 or 250 or 350 °C.", "cell": "0.92 nm², with 106 atoms in the slab and its layer, 3×3 k-points and a cutoff of 510 eV", "doubts": ["Some of these results are doubtful; see the notes after them."], "whole_molecule": {"held_by": "no bond or hydrogen bond, going by distances", "shortest_distances_Å": {"its C to an inhibitor's H": 2.53}, "height_of_its_Hf_above_the_undisturbed_layer's_highest_heavy_atom_Å": 0.9, "bader_charge_of_the_bound_molecule_e": -0.01, "binding_energy_eV": {"r²SCAN+rVV10": -1.12, "rev-vdW-DF2": -0.93, "optB88-vdW": -1.4, "spread": "0.47 eV (42%)"}, "vibrations": "estimated", "desorption": {"log10_prefactor_per_second_at_250_C": 19.1, "log10_rate_constant_per_second": {"r²SCAN+rVV10": [7.1, 9.4, 11.0], "rev-vdW-DF2": [9.4, 11.2, 12.5], "optB88-vdW": [3.8, 6.7, 8.7], "spread": [5.6, 4.5, 3.8]}}}, "fastest_reaction_by_r²SCAN+rVV10_at_250_C": {"equation": "Hf(NMe₂)₄ → C₈H₂₃HfN₄* + H*, by C–H scission", "doubts": ["Some of these results are doubtful; see the notes after them."], "sort": "scission of one of its C–H bonds", "lengths_at_its_top_Å": {"C–H, parting": 1.67}, "reaction_energy_eV": {"r²SCAN+rVV10": -0.69, "rev-vdW-DF2": -0.37, "optB88-vdW": -0.72, "spread": "0.35 eV (51%)"}, "vibrations": "estimated", "log10_prefactor_per_second_at_250_C": 10.7, "notes_on_the_results": {"doubts": ["By r²SCAN+rVV10 at 250 °C its H could return within a second, so its rate holds only if that H is carried off."]}}, "other_reactions": [{"equation": "Hf(NMe₂)₄ → Hf(NMe₂)₃* + NMe₂*", "doubts": ["Some of these results are doubtful; see the notes after them."], "r²SCAN+rVV10": {"reaction_energy_eV": 0.88}, "notes_on_the_results": {"doubts": ["At 250 °C its product mostly falls back.", "Its saddle wasn't followed down to the reactants and the products.", "The search moved inhibitors by up to 2.9 Å across the face, and the energies include that. No barrier to those moves was calculated, so the layer may block more than this shows."]}}], "notes_on_the_results": {"doubts": ["The bound precursor comes within 2.9 Å of its periodic image, so its energy includes that contact.", "The search moved inhibitors by up to 2.7 Å across the face, and the energies include that. No barrier to those moves was calculated, so the layer may block more than this shows."]}}, "HfO₂": {"note": "These take the layer as given, though r²SCAN+rVV10 doesn't show it to stay at 350 °C.", "cell": "1.19 nm², with 141 atoms in the slab and its layer, 1×1 k-points and a cutoff of 540 eV", "not_searched": ["The clean face's reaction Hf(NMe₂)₄ → Hf(NMe₂)₃* + NMe₂* wasn't searched here."], "whole_molecule": {"held_by": "no bond or hydrogen bond, going by distances", "shortest_distances_Å": {"its N to an inhibitor's H": 2.48}, "height_of_its_Hf_above_the_undisturbed_layer's_highest_heavy_atom_Å": 0.6, "bader_charge_of_the_bound_molecule_e": 0.01, "binding_energy_eV": {"r²SCAN+rVV10": -0.94, "rev-vdW-DF2": -0.76, "optB88-vdW": -1.22, "HSE06-D3(BJ)": -1.06, "ωB97M-V": -1.1, "spread": "0.46 eV (49%)"}, "vibrations": "estimated", "desorption": {"log10_prefactor_per_second_at_250_C": 19.1, "log10_rate_constant_per_second": {"r²SCAN+rVV10": [9.2, 11.1, 12.4], "rev-vdW-DF2": [11.4, 12.9, "at once"], "optB88-vdW": [5.9, 8.5, 10.1], "HSE06-D3(BJ)": [7.8, 10.0, 11.4], "ωB97M-V": [7.3, 9.6, 11.1], "spread": [5.5, 4.4, null]}}}, "fastest_reaction_by_r²SCAN+rVV10_at_250_C": {"equation": "Hf(NMe₂)₄ → HfC₈H₂₄N₄(H)*, with what it took from the face in brackets", "doubts": ["Some of these results are doubtful; see the notes after them."], "sort": "a reaction in which the face's O–H bond parts", "lengths_at_its_top_Å": {"O–H, parting": 1.2, "N–H, forming": 1.34}, "reaction_energy_eV": {"r²SCAN+rVV10": -0.79, "rev-vdW-DF2": -0.58, "optB88-vdW": -1.09, "HSE06-D3(BJ)": -0.82, "ωB97M-V": -0.91, "spread": "0.51 eV (65%)"}, "vibrations": "calculated and estimated", "log10_prefactor_per_second_at_250_C": 10.8, "notes_on_the_results": {"doubts": ["By r²SCAN+rVV10 at 250 °C its product mostly falls back, so its rate rests on the assumed further step, and would be higher if that is quicker.", "Its product has a HfC₈H₂₅N₄ with no bond to the face or the layer. Whether that would stay wasn't calculated."]}}, "other_reactions": [{"equation": "O–H* + Hf(NMe₂)₄ → O–Hf(NMe₂)₃* + HNMe₂", "doubts": ["Some of these results are doubtful; see the notes after them."], "notes_on_the_results": {"doubts": ["The search drew one of the face's own O atoms 2.1 Å up in the products, and the energies include that. No barrier to that was calculated.", "Other bonds changed too, or an inhibitor was pushed up, and the energies include that."]}}, {"equation": "O–[C₃H₉Si]* + Hf(NMe₂)₄ → O–Hf(NMe₂)₃* + [C₃H₉Si]NMe₂, where the inhibitor's group is in square brackets", "doubts": ["Some of these results are doubtful; see the notes after them."], "notes_on_the_results": {"doubts": ["Its saddle wasn't followed down to the reactants and the products.", "Other bonds changed too, or an inhibitor was pushed up, and the energies include that."]}}]}}, "precursor_on_a_layer_with_one_molecule_missing": {"Ru(10-10)": {"note": "These take the layer as given, though r²SCAN+rVV10 doesn't show it to stay at 150 or 250 or 350 °C.", "cell": "0.92 nm², with 85 atoms in the slab and its layer, 3×3 k-points and a cutoff of 510 eV", "doubts": ["Some of these results are doubtful; see the notes after them."], "not_searched": ["No further reaction was searched, since in the learned potential the precursor reacts freely with the face itself."], "whole_molecule": {"held_by": "no bond or hydrogen bond, going by distances", "shortest_distances_Å": {"its H to the face's Ru": 2.05}, "height_of_its_Hf_above_the_undisturbed_layer's_highest_heavy_atom_Å": 0.2, "bader_charge_of_the_bound_molecule_e": 0.01, "binding_energy_eV": {"r²SCAN+rVV10": -1.35, "rev-vdW-DF2": -1.11, "optB88-vdW": -1.45, "spread": "0.34 eV (25%)"}, "vibrations": "estimated", "desorption": {"log10_prefactor_per_second_at_250_C": 19.1, "log10_rate_constant_per_second": {"r²SCAN+rVV10": [4.4, 7.2, 9.1], "rev-vdW-DF2": [7.2, 9.5, 11.0], "optB88-vdW": [3.2, 6.2, 8.3], "spread": [4.0, 3.3, 2.7]}}}, "fastest_reaction_by_r²SCAN+rVV10_at_250_C": {"equation": "Hf(NMe₂)₄ → C₈H₂₃HfN₄* + H*, by C–H scission", "doubts": ["Some of these results are doubtful; see the notes after them."], "sort": "scission of one of its C–H bonds", "lengths_at_its_top_Å": {"C–H, parting": 1.55}, "reaction_energy_eV": {"r²SCAN+rVV10": -1.8, "rev-vdW-DF2": -1.5, "optB88-vdW": -1.69, "spread": "0.30 eV (17%)"}, "vibrations": "estimated", "log10_prefactor_per_second_at_250_C": 11.7, "notes_on_the_results": {"doubts": ["By r²SCAN+rVV10 at 250 °C its H could return within a second, so its rate holds only if that H is carried off."]}}, "notes_on_the_results": {"doubts": ["The bound precursor comes within 2.9 Å of its periodic image, so its energy includes that contact."]}}, "HfO₂": {"note": "These take the layer as given, though r²SCAN+rVV10 doesn't show it to stay at 350 °C.", "cell": "1.19 nm², with 129 atoms in the slab and its layer, 1×1 k-points and a cutoff of 540 eV", "not_searched": ["The clean face's reaction Hf(NMe₂)₄ → Hf(NMe₂)₃* + NMe₂* wasn't searched here."], "whole_molecule": {"held_by": "no bond or hydrogen bond, going by distances", "shortest_distances_Å": {"its H to the face's Hf": 2.69}, "height_of_its_Hf_above_the_undisturbed_layer's_highest_heavy_atom_Å": 0.2, "bader_charge_of_the_bound_molecule_e": 0.01, "binding_energy_eV": {"r²SCAN+rVV10": -1.04, "rev-vdW-DF2": -0.9, "optB88-vdW": -1.33, "HSE06-D3(BJ)": -1.25, "ωB97M-V": -1.15, "spread": "0.43 eV (41%)"}, "vibrations": "estimated", "desorption": {"log10_prefactor_per_second_at_250_C": 19.1, "log10_rate_constant_per_second": {"r²SCAN+rVV10": [8.1, 10.2, 11.6], "rev-vdW-DF2": [9.7, 11.5, 12.7], "optB88-vdW": [4.6, 7.4, 9.3], "HSE06-D3(BJ)": [5.6, 8.2, 9.9], "ωB97M-V": [6.8, 9.1, 10.7], "spread": [5.1, 4.1, 3.4]}}}, "other_reactions": [{"doubts": ["Its top is a structure with a sum of its reacting bonds' lengths held where, in DFT's own scan along that, the force on its spring changed sign.", "Some of these results are doubtful; see the notes after them."], "notes_on_the_results": {"doubts": ["Its top is a constrained structure, and no saddle.", "Other bonds changed too, or an inhibitor was pushed up, and the energies include that."]}}]}}, "comparison": {"about": "These are calculated steps on ideal slabs, and no forecast of whether or where a film grows, even where the methods agree. A rule that we built on such steps called 22 of 50 published cases of selective deposition rightly (44%), where always saying “no selectivity” gets 25. What follows comes from the same states as the rates above. The precursor's uptake is how often an empty site gains it for at least a second. Where the bound molecule stays that long, every collision is assumed to count, less any that a calculated saddle before that state turns back. Otherwise it's the collisions times the chance of its likeliest reaction that leaves its central atom there. It has a range where a product can fall back or carry that atom off, or where the whole molecule, if it ignored its neighbours, would fill most sites but leaves within a second, as the further step that uses that state up takes a second or no time. Where r²SCAN+rVV10 has a by-product leave within that second, its calculated exit is the further step, and gives no range. By our own criterion the inhibitor stays where a lone molecule takes the layer's form within 100 s at 100 Pa, and then can't return to the gas within a second. A form that loses an H to a metal, or an acidic one to a bare metallic nitride's N or a metal's adsorbed O (whose hop to the metal is assumed), stays instead unless it's over 0.2 eV uphill in free energy, with that H adsorbed or gone as H₂ at 0.1 Pa, and always where we lack the H's energy. The layer is then taken to be complete, unless heat removes one of its molecules, or takes one over the top of a scission on a metal (other than a β hydrogen's), within a second, which may only thin it, and the precursor then has no rate. Nor has it where a form that wouldn't last crosses such a top, or loses one of two fragments other than H, sooner than it returns to the gas. Otherwise, where no form stays the surface is taken to be clean, though a few molecules may still break there, and where only another form does, whose layer wasn't calculated, the precursor has no rate. A layer is full by our own cut-off on what a further molecule gains, and a missing molecule's site is as it was before the inhibitor came. Further bonds, cross-links and reactions of a molecule's leftover ligands are left out, and only a few sorts of loss were searched. A form that has given off a by-product is assumed not to return, though on a hydroxylated oxide it might, by taking a neighbouring OH's proton.", "the_inhibitor's_fate": {"Ru(10-10)": {"note": "These leave out a possible way of decomposing, which wasn't searched.", "r²SCAN+rVV10": ["thins or decomposes", "thins or decomposes", "thins or decomposes"], "rev-vdW-DF2": ["thins or decomposes", "thins or decomposes", "thins or decomposes"], "optB88-vdW": ["thins or decomposes", "thins or decomposes", "thins or decomposes"]}, "HfO₂": {"r²SCAN+rVV10": ["stays", "stays", "thins or decomposes"], "rev-vdW-DF2": ["stays", "stays", "thins or decomposes"], "optB88-vdW": ["stays", "stays", "thins or decomposes"], "HSE06-D3(BJ)": ["stays", "stays", "thins or decomposes"], "ωB97M-V": ["stays", "stays", "stays"]}}, "log10_of_the_precursor's_uptake_on_Ru(10-10)_over_that_on_HfO₂": {"without the inhibitor": {"r²SCAN+rVV10": [0.0, 0.0, 0.0], "rev-vdW-DF2": [0.0, 0.0, 0.2], "optB88-vdW": [0.0, 0.0, 0.0], "spread": [0.0, 0.0, 0.2]}}, "at_250_C": {"the inhibitor": "By r²SCAN+rVV10, on Ru(10-10) the inhibitor thins or decomposes, and on HfO₂ it stays. On Ru(10-10) heat breaks up a better-held molecule of the layer in very roughly 10^-10 s (C₅H₁₄NSi* → CH₂* + C₄H₁₂NSi*, -0.3 eV), though its fragments may rejoin. What that leaves can differ from the calculated gap. On HfO₂ heat removes a better-held molecule of the layer in about 10^3 s (C₃H₉OSi* + H* → C₃H₁₀OSi, +2.3 eV). What that leaves can differ from the calculated gap. On HfO₂ H₂O removes a better-held molecule of the layer in about 10^-1 s (C₃H₉OSi* + H₂O → C₃H₁₀OSi + OH*, +0.5 eV). What that leaves can differ from the calculated gap. On HfO₂ one more molecule would still lower the free energy, by about 0.8 eV, so a real layer is probably denser, and may block better. The film's own surface is like HfO₂, so in this model further doses of the inhibitor would fare on the film as they do there.", "without the inhibitor": "By r²SCAN+rVV10, on Ru(10-10) the precursor binds by 4.6 eV and stays, and is assumed to be taken up at every collision, which is an upper limit, as any barrier on its way in is left out. On HfO₂ the precursor is taken up by reacting (O–H* + Hf(NMe₂)₄ → O–Hf(NMe₂)₃* + HNMe₂), at about 10^4 s⁻¹. Its calculated uptake is within tenfold on the two by all 3 methods. It's over 1 s⁻¹ on both by all 3 methods."}}, "run_times": {"about": "Measured hours of all the calculations that this pair draws on, most of which other records share. A card is a GPU.", "programs": ["dft", "dft", "PET-MAD-S 1.6.0", "dft-python", "simple-dftd3 1.7"], "r²SCAN+rVV10": {"core_hours": 3928.86}, "rev-vdW-DF2": {"core_hours": 134.22}, "optB88-vdW": {"core_hours": 146.01}, "HSE06-D3(BJ)": {"core_hours": 12.44, "card_hours": 0.41}, "ωB97M-V": {"core_hours": 35.39, "card_hours": 0.89}, "searches, and other runs": {"core_hours": 665.76, "card_hours": 0.33}}}